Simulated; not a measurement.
{"material": "A free film of monoclinic (P2₁/c) Hf0.5Zr0.5O2 with (001) faces, 6 layers of cations thick, in a 2×1 cell, at its crystal's own lattice, bare, doped with 1 × (1 Zn for Hf and 1 O vacancy) in the cell", "series": ["A free film of Hf0.5Zr0.5O2, 6 layers of cations thick, with 4 in each, at its crystal's own lattice, doped with 1 × (1 Zn for Hf and 1 O vacancy) in the cell. What changes is the phase and its face.", "A free film of monoclinic (P2₁/c) Hf0.5Zr0.5O2 with (001) faces, 6 layers of cations thick, in a 2×1 cell, at its crystal's own lattice, bare, doped with 1 × (a dopant's neutral group) in the cell. What changes is the dopant.", "A free film of a compound in the phase monoclinic (P2₁/c) with (001) faces, 6 layers of cations thick, in a 2×1 cell, at its crystal's own lattice, bare, doped with 1 × (1 Zn for the host's cation and 1 O vacancy) in the cell. What changes is the compound."], "method": "Plane-wave PAW DFT in VASP 6.6.1, with static nuclei and a 600 eV cutoff, on a neutral periodic film of Zr12Hf11ZnO47 with 14 Å of vacuum and a dipole correction. It was cut from the crystal's r²SCAN+rVV10 structure (indexed on a cell of 5.109, 5.208 and 5.269 Å at 90.0°, 99.2° and 90.0°), with a face of 10.217 × 5.208 Å at 90.0°. Hf and Zr fill alternate planes, which cross the film. Energies are on a 1×2 k-mesh that is shifted off Γ. Levels are on a 1×2 one with Γ, which can miss a band's edge, and so are HSE06's energies, as differences from r²SCAN+rVV10's. One-shot HSE06 is HSE06's energy and levels on r²SCAN+rVV10's orbitals, without self-consistency. There is no vibrational energy, substrate or electrode. The cell has 24 cation sites, 4 in each layer, so the dopants aren't dilute. At each depth the learned potential PET-MAD, with an electrostatic term of ours, searched their sites and surroundings, from the undoped film's r²SCAN+rVV10 structure. The dopants stay in the named layers of cations, or for an anion beside them, and anything that only balances their charge may lie about a layer further. The middle is only 2 layers under a face's, so it isn't the bulk. It is both central layers, which dopants may share, so the sign of the vacuum's step there can depend on which the search took. A dopant may also take a Zr's place, and that Zr then takes a nearby Hf's in its layer. r²SCAN+rVV10 relaxed the lowest few, with every atom free and steps from PET-MAD, and the other functionals' values are single points on the lowest that keeps the phase, or failing that the lowest. For the solution energy the undoped film takes up 1 cation of wurtzite ZnO and gives off 1 cation of monoclinic HfO2. By our own mark, a doped film keeps its phase if the bonds of the half of its cations that lie furthest from the dopants are, as vectors, within 0.16 Å of the undoped film's on average.", "known_errors": ["r²SCAN+rVV10's segregation energies, against 4 estimated from annealed surfaces (Y in ZrO2 and Al2O3, Ca in MgO and Mg in Al2O3): 143% off on average (our mark is 50%), and 3 are too large in size; 4 of 4 have the right sign. This missed our marks. Their trends across dopants, and the solution energies, are unchecked.", "The crystals' ionisation energies in HSE06, one-shot or self-consistent, against 9 from photoemission on oxides and GaN: 7% off on average (our mark is 10%), and 3 are too large in size; the changes between them are 71% off (mark 50%), and 24 of 27 go the right way. This missed our marks.", "A search with twice the effort, from another seed, found a lower form, by over 0.05 eV a cell, in 3 of 35 of the dopants' depths that keep their phase. The largest gain was 1.05 eV a cell, or 70% of their mean solution energy.", "In PBEsol, Quantum ESPRESSO's energies for each area differ from VASP's by 1.1% on average, in 82 of our bare films.", "On average over the 306 of our bare Hf0.5Zr0.5O2 films that had both, one-shot HSE06 differs from self-consistent HSE06 by 0.2% in the energy for each area, +0.05 eV (+0.6%) in the ionisation energy and +0.13 eV (+2.4%) in the gap.", "A dopant's own empty level may be further off. One-shot gaps are wider than self-consistent ones by 10% in TiO2, 32% in CeO2, and within 5% of them in our other compounds that had both.", "A doped film often has several nearly tied forms, and which is lowest can change the vacuum's step by 1 eV, or as much as its whole size."], "thickness_at_the_crystal's_density_nm": 1.56, "segregation_energy_eV_per_Zn": {"about": "The film's energy with the dopants there, over that with them in its middle.", "in the top layer": {"r²SCAN+rVV10": -1.776, "r²SCAN": -1.738, "PBEsol": -1.819, "LDA": -2.015, "one-shot HSE06": -1.84, "methods_agree_on_the_sign": "yes"}, "in the second layer": {"r²SCAN+rVV10": -0.498, "r²SCAN": -0.546, "PBEsol": -0.666, "LDA": -0.71, "one-shot HSE06": -0.735, "methods_agree_on_the_sign": "yes"}}, "about_the_edges": "Against the vacuum beside each face. The film's own edges are its last filled and first empty levels, wherever in the film they lie.", "the_undoped_film's_own_edges_eV": {"r²SCAN+rVV10": {"top": {"ionisation_energy": 7.33, "electron_affinity": 3.25}, "bottom": {"ionisation_energy": 7.81, "electron_affinity": 3.73}, "gap": 4.08}, "one-shot HSE06": {"top": {"ionisation_energy": 8.1, "electron_affinity": 2.8}, "bottom": {"ionisation_energy": 8.58, "electron_affinity": 3.28}, "gap": 5.3}}, "about_the_sites": "Coordinations are Hoppe's effective ones, with their weighted bond lengths, and charges are Bader's. A vacancy's place is the undoped film's O site that is left over when the others are paired with the doped film's anions. Those often move so that two or more sites share the vacancy, and another of them, a few Å away, could then as well have been given.", "with_the_dopants": {"in the top layer": {"search": "PET-MAD relaxed 584 starts, of which 0 left the phase, and r²SCAN+rVV10 relaxed 2. Of PET-MAD's starts, 12 came from the forms that like dopants or hosts take. The others ended +0.04 eV from this one.", "r²SCAN+rVV10_change_in_the_bonds_far_from_them_A": 0.01, "that_change_in_each_layer_from_the_top_A": [0.57, 0.13, 0.03, 0.01, 0.01, 0.0], "solution_energy_eV_per_Zn": {"r²SCAN+rVV10": -0.281, "r²SCAN": -0.228, "PBEsol": -0.331, "LDA": -0.456, "one-shot HSE06": -0.27, "methods_agree_on_the_sign": "yes"}, "change_from_the_undoped_film_in_the_top's_vacuum_over_the_bottom's_eV": {"r²SCAN+rVV10": -0.04, "r²SCAN": -0.04, "PBEsol": -0.06, "LDA": -0.04}, "the_film's_own_edges_eV": {"r²SCAN+rVV10": {"top": {"ionisation_energy": 7.12, "electron_affinity": 3.22}, "bottom": {"ionisation_energy": 7.64, "electron_affinity": 3.73}, "gap": 3.9}, "one-shot HSE06": {"top": {"ionisation_energy": 7.95, "electron_affinity": 2.73}, "bottom": {"ionisation_energy": 8.46, "electron_affinity": 3.24}, "gap": 5.22}}, "r²SCAN+rVV10_sites": [{"what": "Zn", "depth_under_the_top_layer_A": 0.09, "coordination": 3.3, "bond_A": 1.943, "bader_charge_e": 1.29}, {"what": "O vacancy", "depth_under_the_top_layer_A": -1.17, "distances_to_those_before_A": [3.04]}]}, "in the second layer": {"search": "PET-MAD relaxed 684 starts, of which 2 left the phase, and r²SCAN+rVV10 relaxed 5. Of PET-MAD's starts, 24 came from the forms that like dopants or hosts take. The others ended +0.07, +0.68, +0.77 and +0.80 eV from this one.", "r²SCAN+rVV10_change_in_the_bonds_far_from_them_A": 0.05, "that_change_in_each_layer_from_the_top_A": [0.75, 0.65, 0.16, 0.07, 0.04, 0.03], "solution_energy_eV_per_Zn": {"r²SCAN+rVV10": 0.997, "r²SCAN": 0.964, "PBEsol": 0.821, "LDA": 0.848, "one-shot HSE06": 0.835, "methods_agree_on_the_sign": "yes"}, "change_from_the_undoped_film_in_the_top's_vacuum_over_the_bottom's_eV": {"PBEsol": 0.45, "LDA": 0.46}, "the_film's_own_edges_eV": {"r²SCAN+rVV10": {"top": {"ionisation_energy": 8.16, "electron_affinity": 3.76}, "bottom": {"ionisation_energy": 8.12, "electron_affinity": 3.72}, "gap": 4.4}, "one-shot HSE06": {"top": {"ionisation_energy": 8.91, "electron_affinity": 3.27}, "bottom": {"ionisation_energy": 8.88, "electron_affinity": 3.24}, "gap": 5.64}}, "r²SCAN+rVV10_sites": [{"what": "Zn", "depth_under_the_top_layer_A": 3.05, "coordination": 3.9, "bond_A": 1.958, "bader_charge_e": 1.33}, {"what": "O vacancy", "depth_under_the_top_layer_A": 1.48, "distances_to_those_before_A": [2.93]}]}, "in the middle": {"search": "PET-MAD relaxed 623 starts, of which 74 left the phase, and r²SCAN+rVV10 relaxed 2. Of PET-MAD's starts, 19 came from the forms that like dopants or hosts take. The others ended +0.31 (out of the phase) eV from this one.", "r²SCAN+rVV10_change_in_the_bonds_far_from_them_A": 0.15, "that_change_in_each_layer_from_the_top_A": [0.05, 0.09, 0.24, 0.5, 0.33, 0.25], "solution_energy_eV_per_Zn": {"r²SCAN+rVV10": 1.495, "r²SCAN": 1.51, "PBEsol": 1.487, "LDA": 1.558, "one-shot HSE06": 1.57, "methods_agree_on_the_sign": "yes"}, "change_from_the_undoped_film_in_the_top's_vacuum_over_the_bottom's_eV": {"PBEsol": -0.24, "LDA": -0.23}, "the_film's_own_edges_eV": {"r²SCAN+rVV10": {"top": {"ionisation_energy": 7.34, "electron_affinity": 3.32}, "bottom": {"ionisation_energy": 8.09, "electron_affinity": 4.06}, "gap": 4.03}, "one-shot HSE06": {"top": {"ionisation_energy": 8.11, "electron_affinity": 2.83}, "bottom": {"ionisation_energy": 8.85, "electron_affinity": 3.57}, "gap": 5.28}}, "r²SCAN+rVV10_sites": [{"what": "Zn", "depth_under_the_top_layer_A": 7.92, "coordination": 4.6, "bond_A": 2.04, "bader_charge_e": 1.34}, {"what": "O vacancy", "depth_under_the_top_layer_A": 7.23, "distances_to_those_before_A": [2.24]}]}}, "r²SCAN+rVV10_structure_with_the_dopants_in_the_top_layer": {"cell_A": [[10.217, 0.0, 0.0], [0.0, 5.208, 0.0], [0.0, 0.0, 29.3]], "fractional_positions": {"O": "0.7010 0.7438 0.7610; 0.5133 0.2412 0.7555; 0.9684 0.1876 0.7507; 0.4259 0.7139 0.7052; 0.9315 0.6903 0.7035; 0.7353 0.2749 0.6873; 0.2373 0.2261 0.6873; 0.1800 0.7201 0.6722; 0.7004 0.7821 0.6709; 0.4980 0.3017 0.6602; 0.9953 0.2760 0.6565; 0.4675 0.8166 0.6149; 0.9686 0.8010 0.6133; 0.2765 0.2563 0.5961; 0.7758 0.2589 0.5948; 0.2354 0.7477 0.5852; 0.7343 0.7483 0.5833; 0.0472 0.1884 0.5673; 0.5442 0.2042 0.5668; 0.0101 0.6873 0.5242; 0.5113 0.6970 0.5237; 0.3190 0.2476 0.5055; 0.8185 0.2461 0.5051; 0.2756 0.7563 0.4964; 0.7782 0.7560 0.4935; 0.0873 0.3007 0.4779; 0.5866 0.3022 0.4769; 0.0543 0.8007 0.4321; 0.5605 0.7952 0.4320; 0.3605 0.2500 0.4164; 0.8598 0.2553 0.4163; 0.3185 0.7417 0.4079; 0.8205 0.7521 0.4029; 0.1236 0.2064 0.3888; 0.6234 0.2252 0.3870; 0.1245 0.7369 0.3375; 0.6215 0.7834 0.3339; 0.8912 0.2596 0.3303; 0.3766 0.1817 0.3280; 0.3807 0.6906 0.3232; 0.8767 0.7650 0.3123; 0.1614 0.2852 0.2962; 0.6558 0.3369 0.2938; 0.1071 0.7849 0.2468; 0.3939 0.8478 0.2422; 0.6742 0.8332 0.2405; 0.9032 0.2828 0.2390", "Zr": "0.8149 0.9721 0.7271; 0.0738 0.4216 0.7124; 0.3430 0.5502 0.6446; 0.8411 0.5477 0.6400; 0.3877 0.9611 0.5524; 0.8892 0.9574 0.5513; 0.4291 0.5432 0.4625; 0.9312 0.5384 0.4613; 0.4715 0.9560 0.3731; 0.9756 0.9607 0.3707; 0.0114 0.5151 0.2777; 0.5373 0.6526 0.2729", "Hf": "0.5891 0.5147 0.7213; 0.1320 0.0221 0.6288; 0.6221 0.0595 0.6282; 0.1681 0.4540 0.5394; 0.6690 0.4610 0.5374; 0.2099 0.0393 0.4490; 0.7117 0.0483 0.4478; 0.2567 0.4432 0.3591; 0.7432 0.4812 0.3573; 0.2509 0.9327 0.2846; 0.7872 0.0689 0.2748", "Zn": "0.3969 0.0696 0.7162"}}, "run_times": ["a crystal's r²SCAN+rVV10 relaxation in VASP, with steps from PET-MAD, 7 runs (12 to 24 atoms): 246 to 776 s each on 16 vCPUs (AMD EPYC, Intel Xeon).", "a search of the faces with the learned potential PET-MAD, 4 runs (36 to 72 atoms): 219 to 600 s each on 16 vCPUs (AMD EPYC, Intel Xeon).", "a film's r²SCAN+rVV10 relaxation in VASP, with steps from PET-MAD, 14 runs (36 to 72 atoms): 715 to 2,187 s each on 16 vCPUs (AMD EPYC, Intel Xeon).", "a search of the dopants' sites with the learned potential PET-MAD, 12 runs (71 atoms): 149 to 1,717 s each on 32 vCPUs (AMD EPYC, Intel Xeon).", "a search of the dopants' sites with the learned potential PET-MAD, 14 runs (71 atoms): 16 to 146 s each on 8 vCPUs (AMD EPYC, Intel Xeon).", "a film's single points in VASP, in r²SCAN+rVV10, r²SCAN, PBEsol and the LDA, with Bader's charges by critic2, 4 runs (71 to 72 atoms): 1,447 to 2,049 s each on 16 vCPUs (AMD EPYC).", "a film's one-shot HSE06 single point in VASP, after one in r²SCAN+rVV10, 4 runs (71 to 72 atoms): 1,086 to 1,189 s each on 16 vCPUs (AMD EPYC, Intel Xeon).", "a crystal's single points in VASP, in r²SCAN+rVV10, r²SCAN, PBEsol and the LDA, with Bader's charges by critic2, 2 runs (4 to 24 atoms): 147 to 379 s each on 8 vCPUs (AMD EPYC).", "a crystal's one-shot HSE06 single point in VASP, after one in r²SCAN+rVV10 (24 atoms): 148 s on 16 vCPUs (AMD EPYC).", "a crystal's r²SCAN+rVV10 relaxation in VASP, with steps from PET-MAD (4 atoms): 177 s on 8 vCPUs (AMD EPYC).", "a crystal's one-shot HSE06 single point in VASP, after one in r²SCAN+rVV10, 2 runs (4 to 12 atoms): 64 to 135 s each on 8 vCPUs (AMD EPYC).", "a crystal's single points in VASP, in r²SCAN+rVV10, r²SCAN, PBEsol and the LDA, with Bader's charges by critic2 (12 atoms): 176 s on 16 vCPUs (AMD EPYC)."]}